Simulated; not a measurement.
{"formula": "Mg5InSn4", "space_group": "P4/mmm", "property": "Bader charges", "method": {"name": "r²SCAN, with Bader's analysis of the density", "program": "our DFT code", "known_error": "In our tests on over 100 crystals, our DFT code's and VASP's mean charges of an element differed by 0.01 e in the median, and by about 0.3 e at most, in perchlorates, where our DFT code's match a calculation with all the electrons."}, "notes": ["Sites are numbered by element in the order of the structure's list, and are given only where an element's atoms differ by 0.05 e or more.", "A Bader charge is not an oxidation state: in a salt it's usually smaller, and in an alloy it also counts how the atoms share the space.", "Our own script averages the atoms' charges, and gives any maximum of the density on a bond between two like atoms of a non-metal or metalloid to those atoms.", "Electrons between the atoms, as in an electride, count as an atom's unless the density has a maximum there.", "The values leave out spin–orbit coupling.", "The remaining notes are on the crystal's structure and ground state.", "r²SCAN puts grey tin, the reference for Sn, about 0.1 eV per atom too far below white tin, the metal (against the real difference in Mehl et al., arXiv:2010.07168). So a metal's formation energy can be about 0.1 eV too high for each Sn atom, as our fit to measured intermetallics also finds, with a wide scatter. That changes its energy above the hull only where elemental Sn is a competing phase."], "values": {"mean_charges_e": {"Mg": 1.47, "In": -1.36, "Sn": -1.5}, "charges_of_unlike_sites_e": {"Sn1": -1.46, "Sn2": -1.53}, "mean_basin_volumes_Å3": {"Mg": 7.9, "In": 37.8, "Sn": 39.6}}, "structure": {"cell": {"a": 3.729, "c": 16.964}, "sites": [["Mg", "1a", 0, 0, 0], ["Mg", "2g", 0, 0, 0.2015], ["Mg", "2g", 0, 0, 0.4006], ["In", "1d", 0.5, 0.5, 0.5], ["Sn", "2h", 0.5, 0.5, 0.1003], ["Sn", "2h", 0.5, 0.5, 0.3016]], "relaxed_in": "r²SCAN", "starting_structure": "a calculated one from the Alexandria database"}, "ground_state": {"method": "r²SCAN", "program": "our DFT code", "energy_above_hull_meV_per_atom": 144, "magnetic_order": "none"}, "run_times": {"this_property": ["Our DFT code, r²SCAN single point with Bader charges (10 atoms, 507 k-points): 21 s on 4 vCPUs (AMD EPYC)."]}}